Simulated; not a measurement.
{"formula": "ErSi", "space_group": "Cmcm", "property": "electron–phonon coupling and superconductivity", "method": {"name": "Harmonic phonons and their coupling to the electrons by linear response in r²SCAN, without spin–orbit coupling, and then the isotropic Eliashberg equations, with an assumed μ* of 0.13, the conventional value (arXiv:cond-mat/9604124), which we take at the phonons' root mean square energy", "program": "our DFT code", "known_error": "In our tests on 39 superconductors it gave 0.3 to 5.5 times the measured transition temperature, and typically 1.3 times, on 20 its λ was typically 1.5 times the value inferred from experiment, and a few metals that hardly superconduct, or don't, got transitions of up to 12 K, but no crystal in those tests has 4f moments."}, "notes": ["The mesh of phonons stands for a supercell 11 Å wide. The electrons' smearing of 0.4 eV, with which the phonons were calculated, can hide a weak charge-density wave. For the sums over the Fermi surface, the phonons and their coupling were interpolated onto a much denser mesh.", "The 4f moments of Er, which would break the pairs and could remove any transition, are left out.", "A transition temperature of zero means that none was found down to 0.1 K.", "The remaining notes are on the crystal's structure and ground state.", "Er is calculated as trivalent, with its 4f electrons held in the core, so their moment and levels are left out. Its PAW file is pslibrary's, regenerated with an added f projector that was set by agreement with VASP."], "caution": "Some of these results are doubtful; see the notes after them.", "structure": {"cell": {"a": 4.221, "b": 10.402, "c": 3.795}, "sites": [["Er", "4c", 0, 0.1403, 0.25], ["Si", "4c", 0, 0.423, 0.25]], "relaxed_in": "r²SCAN", "starting_structure": "a measured one from the Crystallography Open Database"}, "values": {"electron_phonon_coupling_lambda": 0.27, "lambda_by_the_element_that_moves": {"Er": 0.15, "Si": 0.12}, "three_lowest_branches_share_of_lambda_percent": 34, "most_strongly_coupled_share_of_the_zone_that_gives_half_of_lambda_percent": 38, "superconducting_temperature_without_4f_moments_K": 0.0, "superconducting_temperature_at_other_mu_star_without_4f_moments_K": {"0.10": 0, "0.16": 0}, "superconducting_temperature_anisotropic_without_4f_moments_K": 0.0, "sommerfeld_coefficient_with_phonon_enhancement_mJ_per_K2_per_mol_of_formula_units": 2.7, "states_of_both_spins_at_fermi_level_per_eV_per_atom": 0.44, "plasma_energy_eV": 4.0, "root_mean_square_fermi_speed_1e6_m_per_s": 0.54, "coupling_weighted_logarithmic_mean_phonon_energy_meV": 19, "coupling_weighted_root_mean_square_phonon_energy_meV": 25, "lambda_times_mean_square_phonon_energy_meV2": 170, "phonon_energy_below_which_half_of_lambda_lies_meV": 15, "highest_phonon_energy_meV": 44}, "ground_state": {"method": "r²SCAN", "program": "our DFT code", "energy_above_hull_meV_per_atom": 0, "magnetic_order_without_4f_moments": "none"}, "notes_on_the_results": {"notes": ["With an eighth of the points on the mesh for the Fermi surface, λ comes out 1% lower. The full mesh's density of states is within 3% of the converged one. The phonons' own mesh wasn't refined. The phonons were calculated directly at none of the wavevectors that would double the primitive cell, so an instability there could be missed."]}, "run_times": {"this_property": ["Our DFT code, r²SCAN single point (4 atoms, 120 k-points): 7 s on 4 vCPUs (Intel Xeon).", "Our DFT code, r²SCAN relaxation (4 atoms, 448 k-points, 3 steps): 5 s on 4 vCPUs (AMD EPYC).", "Our DFT code, r²SCAN relaxation (4 atoms, 2,600 k-points, 3 steps): 8 s on 16 vCPUs (AMD EPYC).", "Our DFT code, r²SCAN DFPT electron–phonon coupling with its ground state, Boltzmann resistivity and Eliashberg equations (4 atoms, 9×9×9 k-mesh, 3×3×3 q-mesh, 22×22×22 fine k- and q-mesh): 5.9 min on 60 vCPUs (AMD EPYC).", "Together these used 5.9 vCPU-hours."]}}